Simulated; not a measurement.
{"formula": "TbRe2", "space_group": "P6_3/mmc", "property": "optical response and colour of a metal", "method": {"name": "r²SCAN", "program": "our DFT code", "known_error": "In our tests on 21 metals, its reflectance near 633 nm missed the measured one by 4 percentage points in the median, but by 19 to 28 in copper, TiN and AuAl₂, and in an earlier test by 38 in VN."}, "notes": ["The spectrum is that of independent particles, without local fields or spin–orbit coupling. The free electrons' damping isn't calculated, but taken as 0.1 eV. The transitions between bands are smeared by 0.1 eV, and their lifetimes, which would smooth peaks and dips, are left out.", "A reflectance is a flat surface's at normal incidence, and the colour is that of its mirror reflection in daylight. They and ε are means over polarisations. The film is free-standing and has that mean ε, and the sunlight is AM1.5G. The sphere is far smaller than the wavelength, and a value for a range is a mean over photon energy.", "The lowest plasmon is taken as the first energy at which ε₁ rises through zero with an ε₂ under 2, or under 5 if that zero is sharp. The strongest peak of energy loss can lie far higher. Over 8 eV ε₁ often grazes zero, so the plasmon can be many eV wide, and another zero could have counted. Its energy hasn't been tested against measurement.", "The remaining notes are on the crystal's structure and ground state.", "The ground state's values with spin–orbit coupling are our DFT code's without it, plus the changes that VASP finds in r²SCAN, since our DFT code can't add it with our PAW files that hold 4f electrons in the core."], "values": {"unscreened_plasma_energy_of_free_electrons_eV": 3.94, "least_unscreened_plasma_energy_over_polarisations_eV": 3.8, "polarisation_of_plasmon_and_onset": "none, as they are those of the mean ε", "lowest_plasmon_eV": 16.78, "interband_onset_eV": null, "reflectance_percent": {"450 nm": 55, "550 nm": 60, "633 nm": 64, "650 nm": 65}, "permittivity_at_633_nm": {"ε1": -6.8, "ε2": 28}, "interband_ε2": {"0.5 eV": 76, "0.75 eV": 77, "1 eV": 53, "1.25 eV": 50, "1.5 eV": 39, "2 eV": 27, "3 eV": 19, "5 eV": 11}, "plasmonic_quality_−ε1/ε2_at_633_nm": 0.24, "colour_CIELAB": {"L*": 82, "a*": 0, "b*": 5, "C*": 5}, "sunlight_absorbed_by_an_opaque_piece_percent": 36, "daylight_through_a_10_nm_film_percent": 17, "width_of_hyperbolic_range_eV": 0.0, "absorption_of_a_small_sphere_in_water_um2_per_um3": {"400 to 700 nm": 12, "700 to 1350 nm": 3.3}, "mean_interband_ε2_from_800_to_2500_nm": 58}, "structure": {"cell": {"a": 5.407, "c": 8.814}, "sites": [["Tb", "4f", "1/3", "2/3", 0.0617], ["Re", "2a", 0, 0, 0], ["Re", "6h", 0.8294, 0.6588, 0.25]], "relaxed_in": "r²SCAN", "starting_structure": "a calculated one from the Materials Project"}, "ground_state": {"method": "r²SCAN", "program": "our DFT code", "energy_above_hull_meV_per_atom": 0, "magnetic_order_without_4f_moments": "none"}, "notes_on_the_results": {"notes": ["Our DFT code found the electrons' ground state again for the spectrum, with its own PAW datasets, at the structure that an earlier build had relaxed. The spectrum's ε₁ includes, at each photon energy, the part from the empty bands above those that are summed, and from the atoms' cores where their datasets allow that.", "The free electrons' plasma energy is 3.94 eV (3.8 across c and 4.2 along c). The mean ε₁ first rises through zero at 0.53 eV, but with an ε₂ of 85 that is too damped to count as a plasmon. The lowest zero that is sharp, or has little loss, is the plasmon at 16.78 eV.", "The mean ε₂ of the transitions between bands is already over 1 at 0.3 eV, the lowest energy that is looked at, so no onset is given. A clear window, in which it stays under 1 just above the plasmon, is looked for only where the plasmon lies under 5 eV.", "At 633 nm, depending on the polarisation, it reflects 63% across c and 67% along c, a contrast of 4 points.", "The absorption of a small sphere of it in water has no strong, clear peak between 0.5 and 5 eV, but rises to 48 μm² per μm³ by 5 eV. The sphere's plasmon needs ε₁ near −3.5 and a small ε₂.", "From 3.93 eV to 4.44 eV, ε₁ is negative for one polarisation and positive for another, and that is the widest of several such stretches. But to count as hyperbolic it has to be larger in size than ε₂ in both, and no such range is 0.05 eV wide. Within that stretch it comes nearest at 4.08 eV, where ε is −2.7 + 13i across c and 1.1 + 11i along c.", "The 4f electrons of Tb are held in the core, so their absorption is missing.", "The remaining notes are on the crystal's structure and ground state.", "Tb is calculated as trivalent, with its 4f electrons held in the core, so their moment and levels are left out. For the structure and ground state, its PAW file is pslibrary's, regenerated with an added f projector that was set by agreement with VASP."]}, "run_times": {"this_property": ["Our DFT code, r²SCAN single point with independent-particle optics (12 atoms, 320 k-points, 129 empty bands, k·p interpolation between the k-points): 72 s on 16 vCPUs (Intel Xeon)."]}}